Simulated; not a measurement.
{"formula": "Ca2Rh3As", "space_group": "R-3m", "property": "plasma frequency and Fermi velocity", "method": {"name": "r²SCAN", "program": "The DFT code and BoltzTraP2 26.3.1", "known_error": "In our tests on 28 metals, its plasma frequencies missed the measured ones by 13% in the median and were mostly too high, most of all in the magnets Fe and FeSn, at 1.7 and 2.6 times the measured."}, "notes": ["BoltzTraP2 interpolated the bands from 231 irreducible k-points. The sums over the Fermi surface are at 300 K, without spin–orbit coupling. The plasma frequency is Drude's, unscreened. All electrons are taken to have one mean free path λ, which isn't calculated. Correlations that make electrons heavier are left out."], "values": {"plasma_frequency_eV": 3.82, "rms_fermi_velocity_1e5_m_per_s": 4.46, "resistivity_times_mean_free_path_1e-16_ohm_m2": 16.3, "lowest_plasma_frequency_eV": 3.63, "highest_plasma_frequency_eV": 4.18, "resistivity_times_mean_free_path_along_best_axis_1e-16_ohm_m2": 15.1, "resistivity_times_mean_free_path_along_worst_axis_1e-16_ohm_m2": 17.0}, "structure": {"cell": {"a": 5.523, "c": 11.922}, "sites": [["Ca", "6c", 0, 0, 0.3725], ["Rh", "9d", 0.5, 0, 0.5], ["As", "3a", 0, 0, 0]], "relaxed_in": "r²SCAN", "starting_structure": "a calculated one from the Alexandria database"}, "ground_state": {"method": "r²SCAN", "program": "dft", "energy_above_hull_meV_per_atom": 0, "magnetic_order": "none"}, "notes_on_the_results": {"notes": ["The plasma frequency is 3.63 eV in the ab plane and 4.18 along c, with a root mean square of 3.82. On their own k-mesh, these sums have 0.49 states per eV and atom at the Fermi level.", "The resistivity times λ is 17.0 × 10⁻¹⁶ Ω m² in the ab plane and 15.1 along c, with a harmonic mean of 16.3."]}, "run_times": {"this_property": ["r²SCAN single point with band energies, 2 runs (6 atoms, 484 k-points): 9 s (bands at 85 k-points) and 18 s (bands at 231 k-points) on 4 vCPUs (AMD EPYC).", "r²SCAN single point with band energies (6 atoms, 484 k-points, bands at 320 k-points): 8 s on 16 vCPUs (AMD EPYC).", "BoltzTraP2, band interpolation and Boltzmann transport, 2 runs (6 atoms, 4 bands): 3 s (85 irreducible k-points) and 4 s (231 irreducible k-points) on 4 vCPUs (AMD EPYC).", "Together these used 4.4 vCPU-minutes."]}}